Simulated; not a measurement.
{"formula": "CaPd6Ag5", "space_group": "Immm", "property": "electric field gradients and quadrupole couplings", "method": {"name": "r²SCAN", "program": "our DFT code", "known_error": "In our tests on 74 crystals, 83 quadrupole couplings of various elements lay typically 10% from the measured ones, and within 25% four times in five, though small ones can be far off."}, "notes": ["The gradients are for atoms at rest. Vzz is the tensor's principal value of largest size. A coupling is the size of eQVzz/h, for the isotope's tabulated quadrupole moment Q (Stone, IAEA, INDC(NDS)-0833, 2021). A site's number counts its element's sites in the structure's order."], "caution": "Some of these results are doubtful; see the notes after them.", "structure": {"cell": {"a": 4.132, "b": 7.812, "c": 12.335}, "sites": [["Ca", "2a", 0, 0, 0], ["Pd", "4h", 0, 0.244, 0.5], ["Pd", "8l", 0, 0.252, 0.1683], ["Ag", "2d", 0.5, 0, 0.5], ["Ag", "4i", 0, 0, 0.3329], ["Ag", "4j", 0.5, 0, 0.1711]], "relaxed_in": "r²SCAN", "starting_structure": "a calculated one from the Alexandria database"}, "values": {"sites": {"Ca": {"Vzz_1e21_V_per_m2": -0.24, "asymmetry": 0.86, "Vzz_axis": "along a", "isotope": "43Ca", "quadrupole_coupling_size_MHz": 0.239, "highest_NQR_line_MHz": 0.047}, "Pd1": {"Vzz_1e21_V_per_m2": -4.63, "asymmetry": 0.46, "isotope": "105Pd", "quadrupole_coupling_size_MHz": 73.9, "highest_NQR_line_MHz": 21.4}, "Pd2": {"Vzz_1e21_V_per_m2": 4.09, "asymmetry": 0.26, "isotope": "105Pd", "quadrupole_coupling_size_MHz": 65.3, "highest_NQR_line_MHz": 19.4}, "Ag1": {"Vzz_1e21_V_per_m2": -1.06, "asymmetry": 0.12}, "Ag2": {"Vzz_1e21_V_per_m2": -1.74, "asymmetry": 0.04}, "Ag3": {"Vzz_1e21_V_per_m2": -4.48, "asymmetry": 0.14}}}, "ground_state": {"method": "r²SCAN", "program": "our DFT code", "energy_above_hull_meV_per_atom": 42, "magnetic_order": "none"}, "notes_on_the_results": {"notes": ["At Ca, a coarser mesh of k-points changes the gradient by 7%.", "The gradient at Pd1 and Pd2 is what is left of large parts that cancel. In our repeats of gradients over 0.3 × 10²¹ V/m² that passed our other checks, our DFT code's and VASP's sizes differed by over a quarter at 3 of 36 sites of Pd and 12 of 55 of Pt.", "At Pd1, Pd2, Ag1, Ag2 and Ag3, a coarser mesh of k-points may change the gradient by up to a quarter, or by 0.04 × 10²¹ V/m² where it is small.", "Where the asymmetry is near 1, Vzz's sign and axis say little."]}, "run_times": {"this_property": ["Our DFT code, r²SCAN single point with electric field gradients (12 atoms, 1,080 k-points): 16 s on 16 vCPUs (AMD EPYC).", "Our DFT code, r²SCAN single point with electric field gradients (12 atoms, 432 k-points): 67 s on 4 vCPUs (Intel Xeon).", "Together these used 8.7 vCPU-minutes."]}}